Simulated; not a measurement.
{"formula": "MnSi2O5", "space_group": "C2/c", "property": "magnetic ordering temperature, exchange couplings and magnons", "method": {"name": "r²SCAN+U (U = 1.7 eV on Mn) fit to collinear orders' energies, with a classical Monte Carlo", "program": "The DFT code and UppASD 6.0.2", "known_error": "On oxides and fluorides with a U it was mostly too low, and came within a quarter of the measured ordering temperature for 7 of 9 in our first test but only 1 of 11 in a second, where it gave 0.1 to 2 times the measured one, and it was far too high for a ferromagnetic iodide."}, "notes": ["The couplings are from the energies of collinear orders, with the relaxed crystal held. 19 runs were made, in cells of up to 32 atoms. The k-meshes have 30 to 63 points.", "The magnons are from linear spin-wave theory without anisotropy.", "The Curie–Weiss temperature is much rougher than an ordering temperature, and can have the wrong sign where couplings compete.", "A coupling's neighbours are the number of such pairs that an atom of its first site has, on average.", "With the same couplings, quantum spins S would have mean-field and Curie–Weiss temperatures (S + 1)/S times as large as these classical ones.", "With a U the couplings and magnons may still be too strong. Classical spins order too low, which can hide that in the temperature.", "The remaining notes are on the crystal's structure and ground state.", "The measured crystal that matches it was made under high pressure, and may be only metastable at normal pressure.", "In our tests on oxides of divalent Mn or Ni, the gap in r²SCAN with a U was mostly too narrow, by up to 1.8 eV.", "r²SCAN+U can choose the wrong magnetic order, or give one to a crystal that really has none."], "structure": {"cell": {"a": 6.359, "b": 8.152, "c": 6.597, "beta": 114.64}, "sites": [["Mn", "4e", 0, 0.3201, 0.25], ["Si", "4a", 0, 0, 0], ["Si", "4e", 0, 0.6759, 0.25], ["O", "4e", 0, 0.0649, 0.25], ["O", "8f", 0.0894, 0.2081, 0.6007], ["O", "8f", 0.1986, 0.4495, 0.9063]], "relaxed_in": "r²SCAN+U (U = 1.7 eV on Mn)", "starting_structure": "a measured one from the Crystallography Open Database"}, "values": {"neel_temperature_K": 6.6, "mean_field_temperature_K": 11, "curie_weiss_temperature_K": -13, "model_keeps_the_order": true, "magnon_bandwidth_meV": 1.1, "fastest_magnon_speed_km_per_s": 0.5, "slowest_magnon_speed_km_per_s": 0.31, "mean_spins_with_what_they_induce_μB": {"Mn": 5.0}, "chief_couplings": [{"pair": "Mn–Mn", "distance_Å": 3.68, "neighbours": 2, "spins": "opposed", "J_meV": -0.43}, {"pair": "Mn–Mn", "distance_Å": 4.41, "neighbours": 2, "spins": "opposed", "J_meV": -0.01}, {"pair": "Mn–Mn", "distance_Å": 5.17, "neighbours": 4, "spins": "parallel", "J_meV": -0.02}, {"pair": "Mn–Mn", "distance_Å": 5.57, "neighbours": 2, "spins": "opposed", "J_meV": -0.13}, {"pair": "Mn–Mn", "distance_Å": 6.17, "neighbours": 2, "spins": "opposed", "J_meV": -0.96}, {"pair": "Mn–Mn", "distance_Å": 6.36, "neighbours": 2, "spins": "parallel", "J_meV": 0.01}, {"pair": "Mn–Mn", "distance_Å": 6.6, "neighbours": 2, "spins": "parallel", "J_meV": -0.07}, {"pair": "Mn–Mn", "distance_Å": 7.0, "neighbours": 2, "spins": "parallel", "J_meV": -0.01}, {"pair": "Mn–Mn", "distance_Å": 7.26, "neighbours": 4, "spins": "parallel", "J_meV": -0.01}]}, "ground_state": {"method": "r²SCAN+U", "program": "dft", "energy_above_hull_meV_per_atom": 73, "magnetic_order": "antiferromagnetic"}, "notes_on_the_results": {"notes": ["They are fitted to E = −Σ J e·e over pairs of unit vectors, so a positive J favours parallel spins. There are 9 couplings, out to 7.3 Å, which take in those of longer bonds. The fit has no separate term for one bond within that reach. The fit misses the energies by 0.00 meV per spin, where those energies span 3.1 meV per spin.", "All of one atom's couplings add up to: Mn +2.80 meV. In such a sum each counts as positive where it favours this order. In the model, parallel spins lie 3.1 meV per spin above this order, with the structure held.", "In the model this order is stable against every small turn, so no spiral, canting or other order lies lower."]}, "run_times": {"this_property": ["r²SCAN+U single point, 2 runs (16 atoms, 63 k-points, spin-polarised): 19 to 29 s each on 4 vCPUs (AMD EPYC).", "r²SCAN+U single point, 17 runs (32 atoms, spin-polarised): from 12 s (45 k-points) to 68 s (30 k-points) on 16 vCPUs (AMD EPYC), summing to 6.3 min.", "UppASD, classical Heisenberg Monte Carlo temperature scan with the model's ground state and spin waves (2 spins and 22 couplings per cell, supercells of some thousands of spins): 31 s on 16 vCPUs (Intel Xeon).", "Together these used 1.9 vCPU-hours."]}}